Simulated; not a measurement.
{"formula": "IrO2", "space_group": "P4_2/mnm", "property": "Bader charges", "method": {"name": "r²SCAN, with Bader's analysis of the density", "program": "our DFT code", "known_error": "In our tests on over 100 crystals, our DFT code's and VASP's mean charges of an element differed by 0.01 e in the median, and by about 0.3 e at most, in perchlorates, where our DFT code's match a calculation with all the electrons."}, "notes": ["A Bader charge is not an oxidation state: in a salt it's usually smaller, and in an alloy it also counts how the atoms share the space.", "Our own script averages the atoms' charges, and gives any maximum of the density on a bond between two like atoms of a non-metal or metalloid to those atoms.", "Electrons between the atoms, as in an electride, count as an atom's unless the density has a maximum there.", "The values leave out spin–orbit coupling."], "values": {"mean_charges_e": {"Ir": 1.85, "O": -0.93}, "mean_basin_volumes_Å3": {"Ir": 12.1, "O": 9.9}}, "structure": {"cell": {"a": 4.487, "c": 3.162}, "sites": [["Ir", "2a", 0, 0, 0], ["O", "4f", 0.3086, 0.3086, 0]], "relaxed_in": "r²SCAN", "starting_structure": "a calculated one from the Open Quantum Materials Database"}, "ground_state": {"method": "r²SCAN", "program": "our DFT code", "energy_above_hull_meV_per_atom": 0, "magnetic_order": "none"}, "notes_on_the_results": {"notes": ["The remaining notes are on the crystal's structure and ground state.", "The crystal's relaxation began in space group Pnnm with 6 atoms in the primitive cell, and ended within 0.03 Å of the higher symmetry of space group P4_2/mnm."]}, "run_times": {"this_property": ["Our DFT code, r²SCAN single point with Bader charges (6 atoms, 1,408 k-points): 11 s on 4 vCPUs (AMD EPYC)."]}}